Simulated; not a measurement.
{"formula": "Hf2MnFeIr2Al2", "space_group": "P-4m2", "property": "magnetic moments under pressure", "method": {"name": "r²SCAN, from cells of slightly less and more volume with the shape and atoms relaxed, at 0 K", "program": "dft", "known_error": "In our tests of r²SCAN on three strongly magnetic metals, the net moment's fall with pressure was within 12% of the measured one in two of them, but three times too small in YFe₂, and in 29 crystals whose d ln m/d ln V was 1 or more, another meta-GGA found no magnetic order in half, and typically differed by a factor of two in the rest."}, "notes": ["The values leave out spin–orbit coupling.", "The remaining notes are on the crystal's structure and ground state.", "r²SCAN puts the magnetic metals Cr, Fe and Co too low in energy beside many of their compounds, so one that has been made can seem unstable, most of all where that element is among its competing phases.", "r²SCAN can give a metal moments that are too large, or that the real one lacks, and can choose the wrong order."], "caution": "Some of these results are doubtful; see the notes after them.", "structure": {"cell": {"a": 4.393, "c": 6.364}, "sites": [["Hf", "2g", 0, 0.5, 0.2596], ["Mn", "1a", 0, 0, 0], ["Fe", "1c", 0.5, 0.5, 0.5], ["Ir", "1b", 0.5, 0.5, 0], ["Ir", "1d", 0, 0, 0.5], ["Al", "2g", 0, 0.5, 0.7404]], "relaxed_in": "r²SCAN", "starting_structure": "a calculated one from the Open Quantum Materials Database"}, "values": {"log_moment_slope_with_log_volume": 2.04, "hydrostatic_bulk_modulus_GPa": 157}, "ground_state": {"method": "r²SCAN", "program": "dft", "energy_above_hull_meV_per_atom": 60, "magnetic_order": "ferrimagnetic", "kind_of_order_is_decided_in_this_method": false}, "notes_on_the_results": {"notes": ["With 2% less and more volume (steps of 0.02 in ln V), and the shape and atoms relaxed, in the same magnetic order, the pressure changes by +3.25 and −3.04 GPa, which is a bulk modulus of 157 GPa. Each 1% of volume changes a by 0.30% and c by 0.40%.", "The integral of the spin density's size, which is 0.85 μB per atom, changes by −4.34% when squeezed and by +3.80% when stretched, so d ln m/d ln V is 2.04. The net moment changes by +0.162 and −0.175 μB per formula unit.", "Its elastic constants didn't settle whether the structure is mechanically stable, and these results are for it with its symmetry kept.", "The remaining notes are on the crystal's structure and ground state.", "The magnetic order is undecided, since the lowest states are too close to rank with confidence."]}, "run_times": {"this_property": ["r²SCAN relaxation in a fixed cell, 7 runs (8 atoms, 720 k-points, spin-polarised): from 33 s to 69 s (both of those: 2 steps) on 16 vCPUs (Intel Xeon), summing to 4.9 min."]}}